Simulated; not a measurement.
{"formula": "CoFeO(BO3)", "space_group": "Pnma", "property": "magnetic ground state among collinear orders", "method": {"name": "r²SCAN+U (U = 2.3 eV on Co and 2.5 eV on Fe)", "program": "dft", "known_error": "On oxides and halides with a U in our tests, it told rightly whether a magnet has a net moment or is an antiferromagnet in 158 of 184, missed measured ordered moments by 0.3 μB on average, and gave an order to 10 of 11 that really have none. Its competing phases and elements may have used any of our builds. Put on one zero, their energies agreed within 0.13 meV per atom in nine of ten, but about one magnetic run in fifty ended in another state."}, "notes": ["The moments are spins alone, and a site's is that within a sphere whose radius is about 0.4 of its atom's shortest bond.", "A label such as O1 counts that element's sites, in the structure's order.", "In our tests on oxides, the gap in r²SCAN with a U missed measured ones by 0.5 eV on average, and was about as often too wide as too narrow."], "caution": "Some of these results are doubtful; see the notes after them.", "values": {"magnetic_order": "ferrimagnetic", "kind_of_order_is_decided_in_this_method": true, "net_moment_μB_per_formula_unit": 2.0, "magnetisation_T": 0.34, "site_moments_μB": {"Co": -2.57, "Fe": 3.99, "O1": 0.32, "O2": -0.04, "O3": 0.08}, "list_of_orders": [{"order": "the ground state's order (spins opposed in none of the Fe–Fe pairs at 2.99 Å, all of the Co–Fe pairs at 3.23 Å, all at 3.48 Å and none of the Fe–Fe pairs at 5.79 Å)", "energy_meV_per_magnetic_atom": -37}, {"order": "spins opposed in half of the Fe–Fe pairs at 2.99 Å, half of the Co–Fe pairs at 3.23 Å, half at 3.48 Å and none of the Fe–Fe pairs at 5.79 Å", "energy_meV_per_magnetic_atom": -36}, {"order": "spins opposed in none of the Fe–Fe pairs at 2.99 Å, none of the Co–Fe pairs at 3.23 Å, all at 3.48 Å and all of the Fe–Fe pairs at 5.79 Å", "energy_meV_per_magnetic_atom": -36}, {"order": "spins opposed in all of the Fe–Fe pairs at 2.99 Å, none of the Co–Fe pairs at 3.23 Å, none at 3.48 Å and none of the Fe–Fe pairs at 5.79 Å", "energy_meV_per_magnetic_atom": -21}, {"order": "parallel spins", "energy_meV_per_magnetic_atom": 0}]}, "structure": {"cell": {"a": 9.334, "b": 3.114, "c": 9.394}, "sites": [["Co", "4c", 0.1015, 0.25, 0.1855], ["Fe", "4c", 0.1174, 0.25, 0.5679], ["B", "4c", 0.1682, 0.25, 0.8708], ["O", "4c", 0.0077, 0.25, 0.3837], ["O", "4c", 0.0243, 0.25, 0.8703], ["O", "4c", 0.2426, 0.25, 1.0001], ["O", "4c", 0.2447, 0.25, 0.7436]], "relaxed_in": "r²SCAN+U (U = 2.3 eV on Co and 2.5 eV on Fe)", "starting_structure": "a calculated one from the Alexandria database"}, "ground_state": {"method": "r²SCAN+U", "program": "dft", "energy_above_hull_meV_per_atom": 25}, "notes_on_the_results": {"notes": ["By their coarse meshes of k-points, the list's energies can be several meV off.", "Spins are parallel out to 3.11 Å, and opposed in all of the Co–Fe pairs at 3.24 Å and in all at 3.46 Å.", "This is the lowest state found from 53 collinear starts. The list's distances and energies, per Co or Fe atom, are from rougher runs with fewer k-points, on the structure relaxed from parallel spins. With the two compared states relaxed and with the full k-points, this state lies 39 meV per Co or Fe atom below parallel spins. In rougher runs, whose k-points may differ, another magnetic order lies only 1.4 meV per Co or Fe atom above the one that is given, and has a gap in r²SCAN+U that is about 0.4 eV wider. The list leaves out further states, from −35 up.", "The electrons with a U may settle in several states, and this is the lowest that a search found in this cell."]}}